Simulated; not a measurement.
{"formula": "Ag5PdSe5", "space_group": "C2/m", "property": "electric field gradients and quadrupole couplings", "method": {"name": "r²SCAN", "program": "dft", "known_error": "In our tests on 74 crystals, 83 quadrupole couplings of various elements lay typically 10% from the measured ones, and within 25% four times in five, though small ones can be far off."}, "notes": ["The gradients are for atoms at rest. Vzz is the tensor's principal value of largest size. A site's number counts its element's sites in the structure's order."], "caution": "Some of these results are doubtful; see the notes after them.", "structure": {"cell": {"a": 12.256, "b": 5.292, "c": 7.588, "beta": 108.51}, "sites": [["Ag", "2a", 0, 0, 0], ["Ag", "4i", 0.3416, 0, 0.6897], ["Ag", "4i", 0.3539, 0, 0.141], ["Pd", "2c", 0, 0, 0.5], ["Se", "2d", 0, 0.5, 0.5], ["Se", "4i", 0.1429, 0, 0.3291], ["Se", "4i", 0.1602, 0, 0.8204]], "relaxed_in": "r²SCAN", "starting_structure": "a calculated one from the Alexandria database"}, "values": {"sites": {"Ag1": {"Vzz_1e21_V_per_m2": 12.2, "asymmetry": 0.81, "Vzz_axis": "along b"}, "Ag2": {"Vzz_1e21_V_per_m2": 7.17, "asymmetry": 0.43, "Vzz_axis": "at 89° to its shortest bond (to Se)"}, "Ag3": {"Vzz_1e21_V_per_m2": 9.86, "asymmetry": 0.47, "Vzz_axis": "at 82° to its shortest bond (to Se)"}, "Pd": {"Vzz_1e21_V_per_m2": null}, "Se1": {"Vzz_1e21_V_per_m2": -14.3, "asymmetry": 0.82}, "Se2": {"Vzz_1e21_V_per_m2": -5.49, "asymmetry": 0.11}, "Se3": {"Vzz_1e21_V_per_m2": 7.95, "asymmetry": 0.64}}}, "ground_state": {"method": "r²SCAN", "program": "dft", "energy_above_hull_meV_per_atom": 65, "magnetic_order": "none"}, "notes_on_the_results": {"notes": ["In 10²¹ V/m², Vzz comes out as +2.03 (asymmetry 0.13) at Pd. That isn't given as a value, since it's what is left of large parts that cancel, on which our codes have disagreed.", "By Löwdin's projections, Ag1's d orbitals hold 9.78 electrons, and dxy + dx²−y² − (dxz + dyz)/2 − dz² is −0.11, with z along the axis of Vzz; Ag2's d orbitals hold 9.81 electrons, and dxy + dx²−y² − (dxz + dyz)/2 − dz² is −0.09, with z along the axis of Vzz; Ag3's d orbitals hold 9.85 electrons, and dxy + dx²−y² − (dxz + dyz)/2 − dz² is −0.06, with z along the axis of Vzz. These counts move charge from anions to cations, so they compare only between sites with like neighbours, and to about 0.03 electron. A positive imbalance makes Vzz more positive, but uneven p orbitals, which aren't counted, often outweigh it.", "At Se1, Se2 and Se3, a coarser mesh of k-points may change the gradient by up to a quarter, or by 0.04 × 10²¹ V/m² where it is small.", "Where the asymmetry is near 1, Vzz's sign and axis say little."]}, "run_times": {"this_property": ["r²SCAN single point with electric field gradients, 2 runs (11 atoms): 19 s (432 k-points) and 33 s (972 k-points) on 16 vCPUs (Intel Xeon).", "r²SCAN single point (11 atoms, 432 k-points): 53 s on 16 vCPUs (Intel Xeon).", "Together these used 28 vCPU-minutes."]}}